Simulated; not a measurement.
{"formula": "TlTiWO5F", "space_group": "Ima2", "property": "orbital make-up of the electronic states", "method": {"name": "r²SCAN, with Löwdin's projections of the states", "program": "our DFT code", "known_error": "In our tests on 61 crystals, our DFT code and VASP agreed within 0.05 eV on a centre and 1 point on a share nine times in ten, but another choice of orbitals often changes a share by 10 to 60% of itself, and typically moves a centre by 0.1 eV, or by 0.3 for an early metal's d and 0.7 for a metal's p."}, "notes": ["Our DFT code projects the states on free atoms' orbitals, made orthogonal by Löwdin's method, and our own script averages over energy, so counts and shares are approximate.", "A shell's centre is the mean energy of the middle 80% of its filled states, over all its element's atoms, and its marks are the means around their 10% and 90% points. Its count includes its share of the bonds, so a formally empty shell has one too.", "What a shell has below the lowest energy that is counted, as in the 2s bands of N, O and F, is left out, so its count can be short.", "Energies are from the valence-band top, and states are counted down to −12 eV, or −17 for Tl 6s. A shell may have gaps between its marks, so its centre is a mean and needn't be a level. Weight in a distant band can pull a mark far out, and the centre too.", "The shares of the highest filled and the lowest empty state are means over any states that are degenerate with them. Those within 0.3 eV can differ, since a flatter band nearby can outweigh that state.", "The rest of the states lies in shells that aren't named, such as most elements' outer s, or in no orbital, as between the atoms. Most metals' empty p shells aren't projected on, so their neighbours' counts and shares take in part of that weight.", "These states are calculated without spin–orbit coupling, which would split Tl 6p and W 5d.", "The remaining notes are on the crystal's structure and ground state.", "In a wide-gap oxide of Ti, V, Nb, Ta, Mo or W, the gap in r²SCAN is typically 0 to 15% below the measured edge of absorption, by our tests."], "values": {"filled_shells": {"Tl 6s": {"electrons_per_atom": 1.9, "centre_eV": -2.32, "lower_mark_eV": -4.6, "upper_mark_eV": -0.3}, "Tl 6p": {"electrons_per_atom": 0.4, "centre_eV": -2.23, "lower_mark_eV": -4.7, "upper_mark_eV": -0.4}, "Ti 3d": {"electrons_per_atom": 1.9, "centre_eV": -3.09, "lower_mark_eV": -5.2, "upper_mark_eV": -0.7}, "W 5d": {"electrons_per_atom": 3.0, "centre_eV": -4.01, "lower_mark_eV": -5.4, "upper_mark_eV": -2.0}, "O 2p": {"electrons_per_atom": 4.8, "centre_eV": -2.14, "lower_mark_eV": -4.8, "upper_mark_eV": -0.3}, "F 2p": {"electrons_per_atom": 5.6, "centre_eV": -4.15, "lower_mark_eV": -5.4, "upper_mark_eV": -2.5}}, "shares_within_0.3_eV_of_the_valence_band_top_percent": {"O 2p": 84, "Tl 6s": 9, "Ti 3d": 2, "Tl 6p": 1, "W 5d": 1, "F 2p": 1, "the rest": 2}, "shares_within_0.3_eV_of_the_conduction_band_bottom_percent": {"Ti 3d": 42, "W 5d": 36, "O 2p": 15, "Tl 6p": 4, "F 2p": 2, "the rest": 2}, "shares_of_the_highest_filled_state_percent": {"O 2p": 83, "Tl 6s": 11, "Ti 3d": 2, "Tl 6p": 1, "W 5d": 1, "the rest": 2}, "shares_of_the_lowest_empty_state_percent": {"Ti 3d": 59, "W 5d": 27, "O 2p": 8, "F 2p": 3, "the rest": 3}}, "structure": {"cell": {"a": 7.243, "b": 10.176, "c": 7.394}, "sites": [["Tl", "4b", 0.25, 0.1402, 0], ["Ti", "4b", 0.25, 0.7309, 0.358], ["W", "4a", 0, 0, 0.5907], ["O", "4b", 0.25, 0.064, 0.6171], ["O", "8c", 0.0634, 0.6218, 0.3005], ["O", "8c", 0.0658, 0.6269, 0.935], ["F", "4b", 0.25, 0.6815, 0.618]], "relaxed_in": "r²SCAN", "starting_structure": "a calculated one from the Materials Project"}, "ground_state": {"method": "r²SCAN", "program": "our DFT code", "energy_above_hull_meV_per_atom": 22, "magnetic_order": "none"}, "run_times": {"this_property": ["Our DFT code, r²SCAN single point with density of states (18 atoms, 5×5×5 k-mesh, 11×11×11 k-mesh for the density of states): 2.0 min on 16 vCPUs (Intel Xeon)."]}}